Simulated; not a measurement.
{"formula": "Hf3Cu4Ge4", "space_group": "Immm", "property": "band gap", "method": {"name": "HSE06, without phonons or spin–orbit coupling", "program": "dft", "known_error": "In our tests HSE06 closed several narrow gaps, of up to 0.3 eV, and an optical one of 0.75 eV. A zero can also be false where the real crystal has a lower symmetry."}, "structure": {"cell": {"a": 3.961, "b": 6.497, "c": 13.164}, "sites": [["Hf", "2a", 0, 0, 0], ["Hf", "4j", 0.5, 0, 0.3766], ["Cu", "8l", 0, 0.3061, 0.3279], ["Ge", "4h", 0, 0.2012, 0.5], ["Ge", "4i", 0, 0, 0.2158]], "relaxed_in": "r²SCAN", "starting_structure": "a calculated one from the Alexandria database"}, "values": {"band_gap_eV": 0.0}, "ground_state": {"method": "r²SCAN", "program": "dft", "energy_above_hull_meV_per_atom": 46, "band_gap_eV": 0.0, "band_gap_with_spin_orbit_eV": 0.0, "magnetic_order": "none"}, "run_times": {"this_property": ["HSE06 single point with band energies (11 atoms, 135 k-points, bands at 9 k-points): 50 s on 16 vCPUs (AMD EPYC)."]}}